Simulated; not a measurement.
{"formula": "ScCo2B4", "space_group": "Immm", "property": "orbital make-up of the electronic states", "method": {"name": "r²SCAN, with Löwdin's projections of the states", "program": "our DFT code", "known_error": "In our tests on 61 crystals, our DFT code and VASP agreed within 0.05 eV on a centre and 1 point on a share nine times in ten, but another choice of orbitals often changes a share by 10 to 60% of itself, and typically moves a centre by 0.1 eV, or by 0.3 for an early metal's d and 0.7 for a metal's p."}, "notes": ["Our DFT code projects the states on free atoms' orbitals, made orthogonal by Löwdin's method, and our own script averages over energy, so counts and shares are approximate.", "A shell's centre is the mean energy of the middle 80% of its filled states, over all its element's atoms, and its marks are the means around their 10% and 90% points. Its count includes its share of the bonds, so a formally empty shell has one too.", "Energies are from the Fermi level, and states are counted down to −12 eV, or −17 for Sc 3d and B 2p. A shell may have gaps between its marks, so its centre is a mean and needn't be a level. Weight in a distant band can pull a mark far out, and the centre too.", "Densities of states are of both spins, and are converged to about 5%, except beside narrow peaks and in dips. Those at the Fermi level are averaged over about 0.1 eV, so beside a steep edge they take in its tail.", "The rest of the states lies in shells that aren't named, such as most elements' outer s, or in no orbital, as between the atoms. Most metals' empty p shells aren't projected on, so their neighbours' counts and shares take in part of that weight.", "The d shell of Sc is wide enough to take in part of the neighbours' states, so its weight in the filled states and at the Fermi level can be too high.", "The remaining notes are on the crystal's structure and ground state.", "r²SCAN puts the magnetic metals Cr, Fe and Co too low in energy beside many of their compounds, so one that has been made can seem unstable, most of all where that element is among its competing phases."], "caution": "The crystal's structure or ground state is in some doubt; see the notes after the results.", "structure": {"cell": {"a": 3.002, "b": 3.23, "c": 12.495}, "sites": [["Sc", "2a", 0, 0, 0], ["Co", "4j", 0.5, 0, 0.188], ["B", "4i", 0, 0, 0.4224], ["B", "4j", 0.5, 0, 0.3499]], "relaxed_in": "r²SCAN", "starting_structure": "a calculated one from the Alexandria database"}, "values": {"filled_shells": {"Sc 3d": {"electrons_per_atom": 2.0, "centre_eV": -3.59, "lower_mark_eV": -9.2, "upper_mark_eV": -0.7}, "Co 3d": {"electrons_per_atom": 7.7, "centre_eV": -2.38, "lower_mark_eV": -4.7, "upper_mark_eV": -0.7}, "B 2p": {"electrons_per_atom": 2.6, "centre_eV": -4.68, "lower_mark_eV": -9.2, "upper_mark_eV": -1.7}}, "states_at_the_fermi_level_per_eV_per_atom": 0.35, "mean_states_per_eV_per_atom_in_ranges_from_the_fermi_level": {"−1.5 to 0 eV": 0.57, "−0.3 to 0 eV": 0.36, "0 to 0.3 eV": 0.42, "0 to 1.5 eV": 0.38}, "shares_at_the_fermi_level_percent": {"Co 3d": 68, "B 2p": 17, "Sc 3d": 12, "the rest": 3}, "states_at_the_fermi_level_per_eV_per_atom_of_its_element": {"Sc 3d": 0.3, "Co 3d": 0.83, "B 2p": 0.1}}, "ground_state": {"method": "r²SCAN", "program": "our DFT code", "energy_above_hull_meV_per_atom": 108, "magnetic_order": "antiferromagnetic"}, "notes_on_the_results": {"notes": ["Within 1.5 eV of the Fermi level the density of states, per eV and atom and averaged over about 0.1 eV, is highest (0.96) at −1.10 eV. Within 1.5 eV of the Fermi level it is lowest (0.27) at +0.90 eV.", "The remaining notes are on the crystal's structure and ground state.", "DFT often gives a metal weak moments that the real one lacks, so this one's may not be real.", "Against the structure on which the magnetic orders were first compared, the lowest one's relaxation strains the crystal by up to 1.2%."]}, "run_times": {"this_property": ["Our DFT code, r²SCAN single point with density of states (14 atoms, 864 k-points, 5,324-point k-mesh for the density of states, spin-polarised): 75 s on 16 vCPUs (AMD EPYC)."]}}